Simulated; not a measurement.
{"formula": "Y2CuAuGe2", "space_group": "P3m1", "property": "Mössbauer parameters", "of": {"nucleus": "197Au"}, "method": {"name": "r²SCAN", "program": "dft", "known_error": "Those of linear gold(I) were 11 to 38% too small, and those of square-planar gold(III) up to 1.9 mm/s off, most of all where the measured one is near zero."}, "notes": ["Spin–orbit coupling is left out, which can move the gradients at and beside Au. In our tests it moved some heavy elements' by next to nothing, and Bi's in Bi₂Se₃ by over half.", "The line was fitted to shifts from −1.47 to +2.45 mm/s, so one outside that range may be further off."], "structure": {"cell": {"a": 4.34, "c": 7.337}, "sites": [["Y", "1a", 0, 0, 0], ["Y", "1a", 0, 0, 0.4919], ["Cu", "1b", "1/3", "2/3", 0.2106], ["Au", "1c", "2/3", "1/3", 0.7117], ["Ge", "1b", "1/3", "2/3", 0.7897], ["Ge", "1c", "2/3", "1/3", 0.2703]], "relaxed_in": "r²SCAN", "starting_structure": "a calculated one from the Open Quantum Materials Database"}, "values": {"sites": {"Au": {"isomer_shift_mm_per_s": null, "quadrupole_splitting_mm_per_s": 3.07, "Vzz_1e21_V_per_m2": 28.9, "asymmetry": 0, "Vzz_axis": "along c"}}}, "ground_state": {"method": "r²SCAN", "program": "dft", "energy_above_hull_meV_per_atom": 17, "magnetic_order": "none"}, "notes_on_the_results": {"notes": ["The parameters are for atoms at rest. Velocities are for the γ ray of 77.3 keV. The splitting has the sign of eQVzz, for the ground level's tabulated quadrupole moment Q of +547 mb (Stone, IAEA, INDC(NDS)-0833, 2021).", "At Au the isomer shift comes out as +3.80 mm/s.", "By Löwdin's projections in the DFT code, Au's d orbitals hold 9.55 electrons, and dxy + dx²−y² − (dxz + dyz)/2 − dz² is −0.08, with z along the axis of Vzz. These counts move charge from anions to cations, so they compare only between sites with like neighbours, and to about 0.03 electron. A positive imbalance makes Vzz more positive, but uneven p orbitals, which aren't counted, often outweigh it.", "The isomer shift is against a source in Pt, from the density at the nucleus by a straight line that is fitted to the measured shifts of 12 sites. It misses those by nearly a fifth of their range, so the shift isn't given as a value."]}, "run_times": {"this_property": ["r²SCAN single point with electric field gradients (6 atoms, 3,600 k-points): 47 s on 4 vCPUs (Intel Xeon).", "r²SCAN single point with electric field gradients on a coarser k-mesh as a check (6 atoms, 1,944 k-points): 33 s on 4 vCPUs (Intel Xeon).", "r²SCAN single point (6 atoms, 972 k-points): 32 s on 4 vCPUs (AMD EPYC).", "Together these used 7.5 vCPU-minutes."]}}